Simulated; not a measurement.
{"formula": "Fr2TiAs2", "space_group": "Ibam", "property": "electric field gradients and quadrupole couplings", "method": {"name": "r²SCAN+rVV10", "program": "dft", "known_error": "In our tests on 74 crystals, 83 quadrupole couplings of various elements lay typically 10% from the measured ones, and within 25% four times in five, though small ones can be far off."}, "notes": ["The gradients are for atoms at rest. Vzz is the tensor's principal value of largest size. A coupling is the size of eQVzz/h, for the isotope's tabulated quadrupole moment Q (Stone, IAEA, INDC(NDS)-0833, 2021).", "We haven't compared a gradient at Fr with measurement, so the known error doesn't cover it.", "The values leave out spin–orbit coupling.", "The remaining notes are on the crystal's structure and ground state.", "Nearly all the compounds of Fr from which the hull is built are copies of like elements' compounds, so a missing competing phase is likelier than usual."], "caution": "The crystal's structure or ground state is in some doubt; see the notes after the results.", "structure": {"cell": {"a": 7.807, "b": 14.686, "c": 6.649}, "sites": [["Fr", "8j", 0.1493, 0.3446, 0], ["Ti", "4a", 0, 0, 0.25], ["As", "8j", 0.165, 0.0895, 0]], "relaxed_in": "r²SCAN+rVV10", "starting_structure": "a guess, made by putting other elements into another crystal's structure, with its cell estimated from like compounds, by learned potentials and a fit to DFT's volumes"}, "values": {"sites": {"Fr": {"Vzz_1e21_V_per_m2": -12.1, "asymmetry": 0.26}, "Ti": {"Vzz_1e21_V_per_m2": -4.52, "asymmetry": 0.04, "isotope": "49Ti", "quadrupole_coupling_size_MHz": 27.0, "highest_NQR_line_MHz": 5.79}, "As": {"Vzz_1e21_V_per_m2": 9.48, "asymmetry": 0.29, "Vzz_axis": "at 89° to its shortest bond (to Ti)", "isotope": "75As", "quadrupole_coupling_size_MHz": 71.3, "highest_NQR_line_MHz": 36.1}}}, "ground_state": {"method": "r²SCAN+rVV10", "program": "dft", "energy_above_hull_meV_per_atom": 0, "magnetic_order": "none"}, "notes_on_the_results": {"notes": ["By Löwdin's projections, As's p orbital along the axis of Vzz holds 1.43 electrons, and the two across it 1.43 each on average. These counts move charge from anions to cations, so they compare only between sites with like neighbours, and to about 0.03 electron. In our tests an imbalance of under 0.2 electron followed the gradient poorly.", "The remaining notes are on the crystal's structure and ground state.", "At its size, the gap in r²SCAN+rVV10 is typically 20 to 40% too narrow, by our tests, and can be under half the real one."]}, "run_times": {"this_property": ["r²SCAN+rVV10 single point with electric field gradients (10 atoms, 120 k-points): 68 s on 4 vCPUs (Intel Xeon).", "r²SCAN+rVV10 single point (10 atoms, 120 k-points): 94 s on 4 vCPUs (Intel Xeon).", "Together these used 11 vCPU-minutes."]}}